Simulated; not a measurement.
{"formula": "BaMgF4", "space_group": "Cmc2_1", "property": "the elastic constants, and the bulk, shear and Young's moduli", "method": {"name": "small strains, starting from the crystal as relaxed in BEEF-vdW", "program": "VASP 6.6.1", "run_in": "BEEF-vdW", "as_run": ["VASP strained the relaxed crystal, in BEEF-vdW."], "by_quantity": ["bulk modulus: BEEF-vdW, Hill's mean"], "in_general": "The cell is strained slightly along each independent direction, its atoms are relaxed, and the elastic constants are read from the stresses, in the ground state's own method and magnetic order. The moduli are Hill's means for a dense polycrystal at 0 K. They say how a perfect crystal gives at first, and nothing of when it yields or breaks. Our DFT code, VASP or ABINIT gives the forces and stresses, and our own scripts fit the constants to them. Outside our DFT code they also relax the atoms, and they correct VASP's stress for its cutoff."}, "notes": ["VASP strained the relaxed crystal, in BEEF-vdW."], "values": {"bulk_modulus_in_GPa": 55, "shear_modulus_in_GPa": 28, "Young's_modulus_in_GPa": 71}, "structure": {"cell": {"a": 4.186, "b": 15.061, "c": 5.961}, "sites": [["Ba", "4a", 0, 0.1511, 0], ["Mg", "4a", 0, 0.4164, 0.0423], ["F", "4a", 0, 0.0797, 0.5566], ["F", "4a", 0, 0.3045, 0.2313], ["F", "4a", 0, 0.3395, 0.7719], ["F", "4a", 0, 0.4728, 0.3586]], "relaxed_in": "BEEF-vdW", "starting_structure": "a measured one from the Crystallography Open Database"}, "notes_on_the_results": {"notes": ["Elastic constants in GPa (atoms relaxed under strains of about 1%, x along a and y in the plane of a and b): C₁₁ = 116, C₁₂ = 29.9, C₁₃ = 57.4, C₂₂ = 74.2, C₂₃ = 29.1, C₃₃ = 91.7, C₄₄ = 16.8, C₅₅ = 47.8, C₆₆ = 27.4.", "A polycrystal, by Hill's mean: bulk modulus 55.1 GPa, shear modulus 27.6 GPa, Young's modulus 70.9 GPa, Poisson's ratio 0.29."]}, "run_times": {"this_calculation": ["The learned potential PET-OMat, finite-difference Hessian to precondition DFT's relaxation, 7 runs (12 atoms): 11 to 13 s each on 4 vCPUs (AMD EPYC), summing to 82 s.", "VASP, BEEF-vdW relaxation in a fixed cell for the elastic constants, 7 runs (12 atoms, 135 k-points): from 3.5 min (3 steps) to 20 min (9 steps) on 16 vCPUs, summing to 77 min.", "Together these used 21 vCPU-hours."]}}